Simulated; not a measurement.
{"formula": "InTaSe2", "space_group": "P-6m2", "property": "Bader charges", "method": {"name": "r²SCAN, with Bader's analysis of the density", "program": "our DFT code", "known_error": "In our tests on over 100 crystals, our DFT code's and VASP's mean charges of an element differed by 0.01 e in the median, and by about 0.3 e at most, in perchlorates, where our DFT code's match a calculation with all the electrons."}, "notes": ["A Bader charge is not an oxidation state: in a salt it's usually smaller, and in an alloy it also counts how the atoms share the space.", "Our own script averages the atoms' charges, and gives any maximum of the density on a bond between two like atoms of a non-metal or metalloid to those atoms.", "Electrons between the atoms, as in an electride, count as an atom's unless the density has a maximum there.", "The values leave out spin–orbit coupling.", "The remaining notes are on the crystal's structure and ground state.", "A crystal with this formula and space group has been made, but this one began from another, predicted structure, and needn't have the same arrangement of atoms."], "values": {"mean_charges_e": {"In": 0.37, "Ta": 1.52, "Se": -0.94}, "mean_basin_volumes_Å3": {"In": 28.1, "Ta": 14.2, "Se": 25.0}}, "structure": {"cell": {"a": 3.433, "c": 9.054}, "sites": [["In", "1a", 0, 0, 0], ["Ta", "1d", "1/3", "2/3", 0.5], ["Se", "2i", "2/3", "1/3", 0.3152]], "relaxed_in": "r²SCAN", "starting_structure": "a calculated one from the Alexandria database"}, "ground_state": {"method": "r²SCAN", "program": "our DFT code", "energy_above_hull_meV_per_atom": 32, "magnetic_order": "none"}, "notes_on_the_results": {"notes": ["The remaining notes are on the crystal's structure and ground state.", "The crystal lies 32 meV per atom above another structure of this formula, one from the Materials Project in space group P-6m2 too but with its atoms arranged differently."]}, "run_times": {"this_property": ["Our DFT code, r²SCAN single point with Bader charges (4 atoms, 2,888 k-points): 20 s on 4 vCPUs (Intel Xeon)."]}}